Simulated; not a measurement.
{"formula": "MgAs2", "space_group": "I4_122", "property": "point defect", "of": {"defect": "Si on As's site"}, "method": {"name": "DD-RSH-CAM supercell at one k-point, with the atoms held where r²SCAN left them after a search in PBEsol, and corrected for its size", "program": "VASP 6.6.1, with our DFT code for the band gap and the permittivities, and pydefect 0.10.1 for the correction", "known_error": "Four deep acceptors' levels were 0.4 to 1.2 eV deeper than measured."}, "notes": ["Charges from +3 to −1 were calculated, in a supercell of 48 atoms whose images lie 11.2 Å apart. There, at one mean-value k-point, away from Γ, VASP relaxed 19 defect structures with PBEsol, and then, with r²SCAN, the best at each charge that the defect held. A relaxation stops, often at its first step in the second functional, once it is predicted to gain under 4 meV more in the first or 8 meV in the second, and that gain is counted. One that runs out of steps may have up to 50 meV left. The size correction (after Kumagai and Oba) uses a static permittivity of 12.4 to 14.0 by axis.", "Only the nearest neighbours are listed, so longer bonds may be left out.", "The remaining notes are on the crystal's structure and ground state.", "The gap in r²SCAN is typically 20 to 30% too narrow, by our tests."], "caution": "Some of these results are doubtful; see the notes after them.", "structure": {"cell": {"a": 7.945, "c": 4.602}, "sites": [["Mg", "4a", 0, 0, 0], ["As", "8f", 0.4432, 0.25, 0.125]], "relaxed_in": "r²SCAN", "starting_structure": "a calculated one from the Alexandria database"}, "values": {"host_band_gap_eV": 1.59, "stable_charges": [1, 0, -1], "transition_levels": [{"charges": "+1/0", "above_valence_band_eV": 0.6, "below_conduction_band_eV": 0.99}, {"charges": "0/-1", "above_valence_band_eV": 0.71, "below_conduction_band_eV": 0.88}]}, "ground_state": {"method": "r²SCAN", "program": "our DFT code", "energy_above_hull_meV_per_atom": 46, "magnetic_order": "none"}, "notes_on_the_results": {"notes": ["VASP then ran DD-RSH-CAM on five of the defect's structures and on the perfect cell, with the atoms held. Those are the states that were stable in r²SCAN or might become so, and the hybrid hasn't tested any other charge. The valence-band top is the perfect cell's highest level, moved by r²SCAN's step from its k-point to the true top, and the gap of 1.6 eV is DD-RSH-CAM's by our DFT code. DD-RSH-CAM's share of exact exchange falls from 100% at short range to 11% at long range, which is the inverse of the crystal's electronic permittivity, and is half way between at 0.4 Å.", "As the Fermi level rises through the gap, the defect's charge goes from +1 to 0, then −1. (+1/0) lies 0.60 eV above the valence-band top and 0.99 eV below the conduction-band bottom. (0/−1) lies 0.71 eV above the valence-band top and 0.88 eV below the conduction-band bottom.", "Counting from the valence-band top, the study from r²SCAN's energies, in HSE06's gap of 1.5 eV, has (+1/0) at 0.42 eV; (0/−1) at 0.64 eV. That puts (+1/0) 1.07 eV and (0/−1) 0.84 eV below HSE06's conduction-band bottom.", "At a charge of −1, it has 2 As at 2.41 Å and 2 Mg at 2.61 Å, where As had 2 As at 2.46 Å and 2 Mg at 2.67 Å. At a charge of 0, with one unpaired electron and 41% of the atoms' spin on one Si, it has 2 As at 2.38 Å and 2 Mg at 2.66 to 2.81 Å, where As had 2 As at 2.46 Å and 2 Mg at 2.67 Å. At a charge of +1, it has 3 As at 2.33 to 2.75 Å and 1 Mg at 2.59 Å, where As had 2 As at 2.46 Å and 2 Mg at 2.67 Å (of which 1 Mg is now 3.77 Å away), and lies 0.9 Å off the site.", "The charge 0 is stable by only 0.05 eV, which is within this method's error, so it may not be stable at all.", "The remaining notes are on the crystal's structure and ground state.", "Only estimates put some other structures of this formula higher, so one may still be lower. They rest on stored DFT results in our DFT code's r²SCAN+rVV10, shifted by a fit to the scale of our DFT code's r²SCAN. Only the shift depends on structures that a learned potential relaxed."]}, "run_times": {"this_property": ["Our DFT code, r²SCAN DFPT permittivity and Born charges with their ground state (6 atoms, 160 k-points, 640-point k-mesh for the density and further k-points of its own for the field's response): 70 s on 4 vCPUs (AMD EPYC).", "Our DFT code, RPA@r²SCAN dielectric matrix at one q-point with its ground state (6 atoms, 3 k-points, 1,304 empty bands, 150 eV screening cutoff): 15 s on 16 vCPUs (Intel Xeon).", "Our DFT code, DD-RSH-CAM single point (6 atoms, 6×6×6 k-mesh): 38 s on 16 vCPUs (Intel Xeon).", "Our DFT code, DD-RSH-CAM's screened stand-in single point with band energies (6 atoms, 6×6×6 k-mesh, bands at 2 k-points): 93 s on 16 vCPUs (Intel Xeon).", "Our DFT code, r²SCAN single point (6 atoms, 81 k-points): 4 s on 4 vCPUs (AMD EPYC 9R45).", "Our DFT code, HSE06 single point with band energies (6 atoms, 6×6×6 k-mesh, bands at 2 k-points): 69 s on 16 vCPUs (Intel Xeon).", "Our DFT code, r²SCAN single point with band energies (6 atoms, 192 k-points, bands at 4 k-points): 9 s on 4 vCPUs (Intel Xeon 6975P-C).", "Our DFT code, r²SCAN DFPT Γ-point phonons, permittivity and Born charges with their ground state (6 atoms, 160 k-points, 640-point k-mesh for the density and further k-points of its own for the field's response): 35 s on 16 vCPUs (AMD EPYC).", "pydefect, finite-size charge corrections, 24 runs: 2 to 3 s each on 4 vCPUs (AMD EPYC), summing to 53 s.", "Its runs, timed or not, include those on the perfect crystal, and the semilocal search for the defect's structures."]}}